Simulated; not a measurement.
{"formula": "Co2TaAl", "space_group": "P4/mmm", "property": "magnetic ground state among collinear orders", "method": {"name": "r²SCAN", "program": "dft", "known_error": "On metals of V to Ni other than oxides and halides in our tests, it told rightly whether a magnet has a net moment or is an antiferromagnet in 82 of 96, made strong magnets' net moments 14% too large on average, and gave moments to 13 of 22 that have no magnetic order. Its competing phases and elements may have used any of our builds. Put on one zero, their energies agreed within 0.13 meV per atom in nine of ten, but about one magnetic run in fifty ended in another state."}, "notes": ["The moments are spins alone, and a site's is that within a sphere whose radius is about 0.4 of its atom's shortest bond.", "The values with spin–orbit coupling rest on a further run, with no atom moved and the spins started along c. All the others leave it out.", "The polarisation is averaged over about 0.1 eV.", "Moments that are too large can reverse the polarisation's sign, as they do in iron.", "r²SCAN puts the magnetic metals Cr, Fe and Co too low in energy beside many of their compounds, so one that has been made can seem unstable, most of all where that element is among its competing phases.", "In our tests r²SCAN made most magnetic metals' net moments too large, a few by over half. A weak moment can be several times too large, and even a large one may not be real."], "caution": "Some of these results are doubtful; see the notes after them.", "structure": {"cell": {"a": 2.989, "c": 5.908}, "sites": [["Co", "2g", 0, 0, 0.254], ["Ta", "1c", 0.5, 0.5, 0], ["Al", "1d", 0.5, 0.5, 0.5]], "relaxed_in": "r²SCAN", "starting_structure": "a calculated one from the Open Quantum Materials Database"}, "values": {"magnetic_order": "ferromagnetic", "kind_of_order_is_decided_in_this_method": true, "net_moment_μB_per_formula_unit": 2.13, "magnetisation_T": 0.47, "site_moments_μB": {"Co": 1.2, "Al": -0.03}, "spin_polarisation_at_fermi_level_percent": 82, "with_spin_orbit": {"sizes_of_spin_moments_μB": {"Co": 1.2}, "net_spin_moment_μB_per_formula_unit": 2.12}, "without_it_on_the_same_k_points": {"sizes_of_spin_moments_μB": {"Co": 1.2}, "net_spin_moment_μB_per_formula_unit": 2.12}, "list_of_orders": [{"order": "parallel spins", "energy_meV_per_magnetic_atom": 0}, {"order": "spins opposed in none of the Co–Co pairs at 2.91 Å and 3/5 at 2.99 Å", "energy_meV_per_magnetic_atom": 14.1}, {"order": "spins opposed in none of the Co–Co pairs at 2.91 Å and all at 2.99 Å", "energy_meV_per_magnetic_atom": 27}, {"order": "spins opposed in none of the Co–Co pairs at 2.91 Å and 2/5 at 2.99 Å", "energy_meV_per_magnetic_atom": 30}, {"order": "spins opposed in all of the Co–Co pairs at 2.91 Å and none at 2.99 Å", "energy_meV_per_magnetic_atom": 134}]}, "measured": ["Measured on TaAlCo2 (Fm-3m): ordered moment 0.75 μB (for Co).", "Measured on TaAlCo2 (Fm-3m): saturation moment per atom 0.375 μB.", "Measured on Co2TaAl (L2_1, Fm-3m): saturation moment per atom 0.375 μB."], "ground_state": {"method": "r²SCAN", "program": "dft", "energy_above_hull_meV_per_atom": 133}, "notes_on_the_results": {"notes": ["By their coarse meshes of k-points, the list's energies can be several meV off.", "The crystal lies 133 meV per atom above another structure of this formula, one from the Materials Project in space group Fm-3m.", "This is the lowest state found from 18 collinear starts. The list's distances and energies, per Co, are from rougher runs with fewer k-points, on the structure relaxed from parallel spins. With the two compared states relaxed and with the full k-points, the best other state lies 9.7 meV per Co higher. The best other state turns over less often than the simplest orders do, as with two layers up and two down, or unevenly, as with one spin in four. Against parallel spins, the lowest of the simplest lies at +28 meV per Co with the full k-points. The list leaves out further states, from +31 up."]}}